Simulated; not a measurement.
{"formula": "Na2In2TeS3", "space_group": "C2", "property": "band gap", "method": {"name": "HSE06, without phonons or spin–orbit coupling, but for the values that name the coupling", "program": "dft", "known_error": "In our tests on 150 semiconductors to which it gave 1 to 4 eV, HSE06 missed the measured gap by 0.3 eV on average, and was up to about 1 eV too narrow in ionic ones."}, "notes": ["The change that spin–orbit coupling makes to the gap is from HSE06 made self-consistent with it.", "In our tests on 16 gaps under 4 eV, HSE06 with the coupling was 0.2 eV narrower than measured on average, and it can be 1 eV narrower in an ionic crystal."], "structure": {"cell": {"a": 11.767, "b": 6.619, "c": 6.823, "beta": 122.55}, "sites": [["Na", "4c", 0.1575, 0, 0.8795], ["In", "4c", 0.1295, 0.5453, 0.391], ["Te", "2a", 0, 0.3013, 0], ["S", "2b", 0, 0.7577, 0.5], ["S", "4c", 0.2502, 0.2932, 0.7053]], "relaxed_in": "r²SCAN+rVV10", "starting_structure": "a calculated one from the Open Quantum Materials Database"}, "values": {"band_gap_eV": 2.73, "gap_type": "direct", "valence_top_at": "Γ", "conduction_bottom_at": "Γ", "least_direct_gap_eV": 2.73, "band_gap_with_spin_orbit_eV": 2.67, "least_direct_gap_with_spin_orbit_eV": 2.67}, "ground_state": {"method": "r²SCAN+rVV10", "program": "dft", "energy_above_hull_meV_per_atom": 64, "band_gap_eV": 2.25, "band_gap_with_spin_orbit_eV": 2.21, "magnetic_order": "none"}, "run_times": {"this_property": ["HSE06 single point with band energies (8 atoms, 48 k-points, bands at 4 k-points): 11 s on 16 vCPUs (Intel Xeon).", "HSE06 single point (8 atoms, 16 k-points): 10 s on 16 vCPUs (Intel Xeon).", "HSE06+SOC single point (8 atoms, 16 k-points): 56 s on 16 vCPUs (Intel Xeon).", "Together these used 21 vCPU-minutes."]}}